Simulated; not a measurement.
{"step": "Al(Me-amd)(C2H5)* → Al(Me-amd)* + C2H5*", "abbreviations": {"Me-amd": "N,N'-dimethylacetamidinate, C4H9N2"}, "face": "RhAl(110)", "about": "Part of a network of reactions for the thermal atomic layer deposition of RhAl on itself. The slab was cut from the crystal at rev-vdW-DF2's lattice (a = 2.990 Å), and is 6.4 Å thick, with its lowest 50% of atoms held and Al and Rh outermost. In rev-vdW-DF2 it had the lowest surface energy of 8 endings of 5 low-index faces that aren't polar, each in its smallest cell, at chemical potentials midway between those of the film's equilibria with its two neighbouring solids. In rev-vdW-DF2's tests of this slab with Cl, CO and an adatom, a finer k-mesh than the energies' moved an energy of adsorption by up to 0.04 eV (2.3%), a wider cell (where the site was the same) by 0.009 eV (0.5%), and more held layers by 0.06 eV (3.7%), where the percentages are of those energies' mean size.", "method": "Plane-wave PAW DFT in our DFT code. rev-vdW-DF2 made the structures and vibrations, from starts that learned potentials proposed, and r²SCAN+rVV10, optB88-vdW and RPBE are single points on those structures. optB88-vdW is close kin to rev-vdW-DF2, so their agreement shows little, and RPBE has no dispersion, so it binds large fragments too weakly. A star marks what is adsorbed. Each fragment is alone in its cell on a clean face, where a film that grows is crowded and rough. Energies are electronic, with no zero-point energy unless they say so. The slab is Al32Rh32, with its lowest 32 atoms held, in a cell of 1.01 nm² by 25 Å, with a dipole correction. Its k-mesh is 2×2 shifted for structures and 3×3 for energies, which are extrapolated from a Gaussian smearing of 0.2 eV. Each energy had a search for lower electronic states. rev-vdW-DF2's also tested for a magnet, and the other methods have spin only where it found one. Wavenumbers are with the slab held still, so by the reduced mass the stretch of a bond to one of its atoms is too low, by up to about half where that atom is much the lighter. Reactants and products are each at their lowest found, and apart, from runs that aren't among those timed here. Atoms count as bonded within 1.22 times the sum of their covalent radii plus 0.1 Å, and hollows of different stacking aren't told apart.", "search": "The learned potential PET-MAD began 18 scans and 40 guesses with the bonds half made, and refined the lowest, which it also tried at 24 other places. Another learned potential climbed from 32 copies of the lowest tops. DFT tried 2 of the lowest paths, and a lower one may exist. Moves between sites and conformers are taken to be faster than the step. One calculator jumped between all these structures, which is the likely cause of any warning on its trajectory's energy.", "known_errors": ["Against 15 barriers of small molecules on Ru, Rh, Ir and NiAl, derived from measurements (three are those of functionals that match molecular beams, one of them RPBE), the mean absolute error was 0.41 eV (46% of the mean size) in rev-vdW-DF2, 0.50 (55%) in r²SCAN+rVV10, 0.35 (39%) in optB88-vdW and 0.16 (18%) in RPBE. On average rev-vdW-DF2 put the 7 from the gas 0.56 eV (77%) too low, the 5 splittings on the surface 0.29 eV (31%) too low and the 3 recombinations 0.28 eV (22%) too high. In rev-vdW-DF2, 29 differences between them of over 0.2 eV (0.87 on average) were 58% off, and 86% had the right sign. So rev-vdW-DF2 missed our pass mark (0.2 eV and 25%, with differences under 50% off and 85% right in sign). RPBE met it. Trends between faces are barely tested. No measured case had a halogen, a precursor or a large ligand, or was on Mo or a silicide.", "In all 26 whole reactions that were checked against tabulated enthalpies (of metal halides, carbonyls and RuO₄), all four methods put the way from the gaseous precursor to the film too far uphill, by a mean 1.6 to 1.9 eV a molecule (47% to 57% of the mean size). Their spread doesn't show this error, and how it's shared among the steps is unknown.", "A random 162 steps were searched again on PET-MAD alone, about three times as hard and from another seed. In rev-vdW-DF2 its top was over 0.1 eV lower (about 14% of a typical barrier) in 24, and that much higher in 11. Only 10 of the lower ones were converged saddles that lead to the products, and those were at most 0.5 eV lower.", "As a test of the program alone, VASP made r²SCAN+rVV10 single points on the same structures for 1099 steps of smaller fragments without spin. Its barriers differed from our DFT code's by a mean 0.004 eV (0.6% of their mean size), and by at most 0.03."], "outcome": "The top is a saddle that was converged on DFT's forces, with a negative curvature along its mode. DFT relaxations from its two sides gave the structures before and after it. Those could stop at 0.05 eV/Å, so either may be a shelf and no true minimum.", "top_above_the_reactants_eV": {"rev-vdW-DF2": 0.68, "r²SCAN+rVV10": 0.58, "optB88-vdW": 0.77, "RPBE": 0.55, "range": "0.22 eV, 34% of their mean size (0.19 eV without RPBE)"}, "reaction_energy_eV": {"rev-vdW-DF2": 0.11, "r²SCAN+rVV10": 0.06, "optB88-vdW": 0.24, "RPBE": -0.27, "range": "0.51 eV, 300% of their mean size (0.18 eV without RPBE)", "signs": "differ, but only by RPBE's"}, "rates": {"about": "By transition-state theory, at kT/h over the highest in free energy of the top and the two sides, with no tunnelling, diffusion or count of equivalent paths. Where two fragments meet, a constant is per site, and is to be multiplied by both coverages. The adsorbate's atoms vibrate harmonically on a rigid slab, with imaginary modes and those under 50 cm⁻¹ raised to that, which understates the entropy of what is loosely bound.", "°C": [200, 300, 400], "forward": {"rev-vdW-DF2_zero_point_change_to_the_top_eV": -0.06, "rev-vdW-DF2_prefactor_over_the_top_at_300_°C_per_s": "3.0e+13", "log10_rate_constant_per_s": {"rev-vdW-DF2": [6.9, 8.1, 8.9], "r²SCAN+rVV10": [7.9, 8.9, 9.7], "optB88-vdW": [5.9, 7.3, 8.3], "RPBE": [8.2, 9.2, 9.9], "range": [2.3, 1.9, 1.6], "range_without_RPBE": [2.0, 1.6, 1.4]}}, "backward": {"rev-vdW-DF2_zero_point_change_to_the_top_eV": -0.04, "rev-vdW-DF2_prefactor_over_the_top_at_300_°C_per_s": "6.3e+11", "log10_rate_constant_per_s": {"rev-vdW-DF2": [6.2, 7.2, 7.9], "r²SCAN+rVV10": [6.8, 7.7, 8.3], "optB88-vdW": [6.6, 7.5, 8.2], "RPBE": [3.5, 5.0, 6.0], "range": [3.3, 2.7, 2.3], "range_without_RPBE": [0.6, 0.5, 0.4]}}}, "in_rev-vdW-DF2": {"apart": {"Al(Me-amd)(C2H5)*": "Al to 1 Al and 1 Rh; N to 1 Al", "Al(Me-amd)*": "Al to 2 Al and 2 Rh", "C2H5*": "C to 1 Rh"}, "along_the_path": {"before": {"eV_against_the_top_on_the_structures_mesh": -0.68, "parting_Al1–C2_Å": 1.99, "bonded": "Al to 1 Al and 1 Rh; N to 1 Al"}, "top": {"eV_against_the_top_on_the_structures_mesh": 0.0, "parting_Al1–C2_Å": 2.74, "bonded": "Al to 2 Al and 2 Rh; C to 1 Al"}, "after": {"eV_against_the_top_on_the_structures_mesh": -0.59, "parting_Al1–C2_Å": 4.47, "bonded": "Al to 2 Al and 2 Rh; C to 1 Rh"}}, "at_the_top": {"bonds_to_the_slab_Å": {"Al1–Rh(s)": [2.51, 2.53], "Al1–Al(s)": [2.71, 2.99], "C2–Al(s)": [2.13]}, "own_bonds_Å": {"C2–C5": 1.53, "Al1–N13": 1.94, "C9–N13": 1.44, "Al1–C14": 2.36, "N13–C14": 1.34, "C14–C15": 1.49, "Al1–N19": 1.94, "C14–N19": 1.34, "N19–C20": 1.45}, "bader_charge_e": 0.39, "bader_charges_e": {"Al1": 1.94, "C2": -0.63, "C5": 0.02, "C9": 0.36, "N13": -1.36, "C14": 0.98, "C15": 0.01, "N19": -1.35, "C20": 0.36}, "work_function_eV": {"clean": 5.05, "with_it": 3.45}, "d_band_centre_of_the_bonded_atoms_when_clean_eV": -1.61, "largest_move_of_a_slab_atom_Å": 0.15, "wavenumbers_cm-1": "135i 19 35 42 53 72 83 91 113 121 129 139 165 196 197 203 230 264 276 313 358 497 505 554 579 580 794 847 926 931 981 1008 1061 1086 1105 1124 1137 1147 1168 1245 1344 1346 1364 1380 1399 1405 1415 1426 1432 1438 1440 1446 1448 1499 1509 2662 2823 2859 2891 2896 2922 2940 2943 2951 2978 2990 2992 3016 3052", "structure_Å": "Al1 0.00 0.00 1.89; C2 2.37 -1.35 2.12; H3 2.14 -0.48 2.77; H4 3.48 -1.21 2.01; C5 2.13 -2.67 2.87; H6 2.58 -2.67 3.88; H7 1.05 -2.88 2.98; H8 2.56 -3.52 2.31; C9 0.33 2.56 3.79; H10 1.04 2.98 3.07; H11 0.77 2.65 4.80; H12 -0.59 3.17 3.76; N13 0.09 1.18 3.43; C14 -0.67 0.32 4.13; C15 -1.37 0.65 5.41; H16 -1.60 -0.25 5.98; H17 -2.32 1.17 5.18; H18 -0.76 1.33 6.02; N19 -0.78 -0.83 3.46; C20 -1.62 -1.94 3.86; H21 -1.23 -2.46 4.74; H22 -1.67 -2.65 3.02; H23 -2.66 -1.62 4.07; Al(s) -1.90 1.29 -0.03; Al(s) 1.64 -1.24 0.13; Rh(s) -0.97 -1.15 -0.14; Rh(s) 0.71 1.24 -0.17"}}, "run_times": ["a search for a fragment's poses with the learned potential PET-MAD (87 atoms): 1,231 s on 16 vCPUs (Intel Xeon).", "a search for a step's saddles with the learned potential PET-MAD (87 atoms): 2,411 s on 16 vCPUs (Intel Xeon).", "rev-vdW-DF2 search for a saddle and its ends in our DFT code, with the learned potential PET-MAD choosing the steps, 2 runs (87 atoms): 462 to 471 s each on 16 vCPUs (AMD EPYC).", "rev-vdW-DF2 relaxation of a slab in our DFT code (64 atoms): 21 s on 16 vCPUs (AMD EPYC).", "rev-vdW-DF2 single point on a slab in our DFT code, with a search for lower electronic states, 3 runs (64 to 87 atoms): 12 to 293 s each on 16 vCPUs (AMD EPYC, Intel Xeon).", "r²SCAN+rVV10 single point on a slab in our DFT code, with a search for lower electronic states, 2 runs (64 to 87 atoms): 72 to 163 s each on 16 vCPUs (AMD EPYC, Intel Xeon).", "optB88-vdW single point on a slab in our DFT code, with a search for lower electronic states, 2 runs (64 to 87 atoms): 21 to 48 s each on 16 vCPUs (AMD EPYC, Intel Xeon).", "RPBE single point on a slab in our DFT code, with a search for lower electronic states, 2 runs (64 to 87 atoms): 18 to 26 s each on 16 vCPUs (AMD EPYC).", "searches for saddles and their ends with a learned potential, and not DFT (87 atoms): 32 s on one shared H100.", "rev-vdW-DF2 force constants of an adsorbate by finite differences in our DFT code, 4 runs (87 atoms): 287 to 2,022 s each on 16 vCPUs (AMD EPYC, Intel Xeon)."]}